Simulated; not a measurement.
{"formula": "Mg2GaO2(BO3)", "space_group": "Pbam", "property": "relaxed structure and formation energy", "method": {"name": "r²SCAN", "program": "dft", "known_error": "On oxides and halides in our tests, it missed measured formation enthalpies by 0.07 eV per atom and volumes by 1% on average. Its competing phases and elements may have used one too. Put on one zero, their energies agreed within 0.13 meV per atom in nine of ten, but about one magnetic run in fifty ended in another state."}, "notes": ["A learned potential took the relaxation's first steps, and DFT finished it. No distortion of lower symmetry was looked for, except any that an order of spins or orbitals brings, so the crystal may be unstable against one.", "The hull is built from a list of measured and predicted phases of these elements, in the same method. Most of those were relaxed by a learned potential and then loosely by DFT, which in a few left the potential's cell as it was.", "A label such as Mg1 counts that element's sites, in the structure's order.", "Our list of phases has no other structure of this formula, so none was compared.", "The gap in r²SCAN is typically 20 to 30% too narrow, by our tests."], "values": {"formation_energy_eV_per_atom": -2.699, "energy_above_hull_meV_per_atom": 0, "cohesive_energy_eV_per_atom": 5.66, "band_gap_eV": 5.06, "gap_is_direct": true, "least_direct_gap_eV": 5.06, "density_g_per_cm3": 4.14, "volume_Å3_per_atom": 9.32, "magnetic_order": "none", "dimensions_of_bonding": 3, "is_polar": false, "nearest_neighbours_Å": {"B–O": 1.37, "Ga–O": 1.93, "Mg–O": 1.97}, "neighbours": {"Mg1, Mg2 and Mg3": "6 O at 1.97 to 2.11 Å [MgO₆ octahedron, angles 81 to 97°]", "Ga": "6 O at 1.93 to 2.12 Å [GaO₆ octahedron, angles 83 to 101°]", "B": "3 O (1 at 1.37 and 2 at 1.39 Å)", "O1": "2 Ga at 1.93 Å and 2 Mg at 1.97 and 2.03 Å", "O2": "2 Ga at 2.03 Å and 3 Mg (1 at 2.07 and 2 at 2.08 Å)", "O3": "1 B at 1.37 Å and 3 Mg (1 at 2.08 and 2 at 2.09 Å)", "O4 and O5": "1 B at 1.39 Å, 2 Mg at 2.10 to 2.11 Å and 1 Ga at 2.06 to 2.12 Å"}, "shortest_distances_of_other_pairs_Å": {"Mg–Ga": 2.79, "Mg–Mg": 2.97, "Ga–Ga": 2.97}, "lowest_mixture_of_other_formulas": [{"formula": "Mg3(BO3)2", "space_group": "Pnnm", "share_of_atoms": 0.611, "formation_energy_eV_per_atom": -2.884, "structure_is_from": "the Materials Project"}, {"formula": "MgGa2O4", "space_group": "P4_122", "share_of_atoms": 0.389, "formation_energy_eV_per_atom": -2.393, "structure_is_from": "OQMD"}], "energy_above_that_mixture_meV_per_atom": -6}, "structure": {"cell": {"a": 9.226, "b": 12.252, "c": 2.969}, "sites": [["Mg", "2a", 0, 0, 0], ["Mg", "2d", 0, 0.5, 0.5], ["Mg", "4g", 0.0012, 0.2812, 0], ["Ga", "4h", 0.2392, 0.1159, 0.5], ["B", "4h", 0.2278, 0.8601, 0.5], ["O", "4g", 0.1104, 0.1431, 0], ["O", "4g", 0.1199, 0.577, 0], ["O", "4h", 0.1238, 0.358, 0.5], ["O", "4h", 0.1502, 0.9568, 0.5], ["O", "4h", 0.1515, 0.7622, 0.5]], "relaxed_in": "r²SCAN", "before_relaxation": {"source": "a guess, made by putting other elements into another crystal's structure, and relaxing or resizing it with learned potentials", "space_group": "Pbam", "cell": {"a": 9.227, "b": 12.258, "c": 2.974}, "sites": [["Mg", "2a", 0, 0, 0], ["Mg", "2d", 0, 0.5, 0.5], ["Mg", "4g", 0.0019, 0.2814, 0], ["Ga", "4h", 0.2394, 0.1163, 0.5], ["B", "4h", 0.2269, 0.86, 0.5], ["O", "4g", 0.1114, 0.1432, 0], ["O", "4g", 0.1202, 0.5769, 0], ["O", "4h", 0.1245, 0.3581, 0.5], ["O", "4h", 0.1495, 0.9567, 0.5], ["O", "4h", 0.1508, 0.7622, 0.5]]}}, "notes_on_the_results": {"notes": ["Through its 6 O, Mg1 shares edges with 2 Mg and 4 Ga, and corners with 2 Mg (Mg–O–Mg 119°) and 4 B. Through its 6 O, Mg2 shares edges with 6 Mg and 2 Ga, and corners with 4 Ga and 2 B. Through its 6 O, Mg3 shares edges with 4 Mg and 2 Ga, and corners with 1 Mg (Mg–O–Mg 119°), 2 Ga and 4 B. Through its 6 O, Ga shares edges with 5 Mg and 2 Ga, and corners with 4 Mg and 2 B. Through its 3 O, B shares corners with 7 Mg and 2 Ga.", "The formation energy is relative to hcp Mg, α-Ga, α-rhombohedral B and O₂ molecules.", "The relaxed crystal is itself among the listed phases, one built by analogy with a form of Ni₂GaBO₅.", "No moments survive from a start with parallel spins.", "The band gap is direct, at Γ. The valence bands are as high at the zone-boundary point k = (0, 0, 0.5), to within 0.01 eV. Here k is in the reciprocal axes of the conventional cell."]}, "run_times": {"relaxation_and_ground_state": ["The learned potential PET-MAD, first guess at the structure, which DFT may not use (36 atoms): 16 s on 4 vCPUs (AMD EPYC).", "r²SCAN single point (36 atoms, 28 k-points, spin-polarised): 33 s on 4 vCPUs (AMD EPYC).", "r²SCAN single point (36 atoms, 108 k-points): 11 s on 16 vCPUs (AMD EPYC).", "r²SCAN relaxation (36 atoms, 28 k-points, 5 steps): 11 s on 16 vCPUs (AMD EPYC).", "r²SCAN single point with band energies, 2 runs (36 atoms, 28 k-points): 15 s (bands at 64 k-points) and 17 s (bands at 14 k-points) on 16 vCPUs (AMD EPYC).", "r²SCAN single point with band energies (36 atoms, 28 k-points, bands at 6 k-points): 21 s on 4 vCPUs (AMD EPYC).", "Together these used 19 vCPU-minutes."]}}